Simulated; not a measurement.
{"formula": "PbCO3", "space_group": "Pnma", "property": "relaxed structure and ground state", "method": {"name": "optB88-vdW", "program": "VASP 6.6.1", "in_general": "The crystal is relaxed with density functional theory in VASP, a plane-wave PAW code, using optB88-vdW, a nonlocal van der Waals functional, with spin. DFT starts from a learned potential's guess (PET-MAD or PET-OMat) where that lies near the starting structure, and from the starting structure too where the guess goes far. A few collinear magnetic orders are tried wherever a moment survives, and the relaxation keeps the starting symmetry unless such an order lowers it. All this is at 0 K, for perfectly ordered crystals, without zero-point energy, spin–orbit coupling or a Hubbard U. VASP gives the energies, forces and stresses, and our own optimiser moves the atoms and the cell, with the stress corrected for the finite cutoff.", "caveats": ["Spin–orbit coupling, which is left out, may narrow this gap. In our tests on 186 insulators with lead, pooled over methods from PBE and r²SCAN to hybrids and G₀W₀, it took 0.3 eV off the gap in the median, and up to 1.4."]}, "structure": {"cell": {"a": 6.112, "b": 5.223, "c": 8.539}, "sites": [["Pb", "4c", 0.245, 0.25, 0.0828], ["C", "4c", 0.0897, 0.25, 0.7375], ["O", "4c", 0.1003, 0.25, 0.5856], ["O", "8d", 0.0913, 0.0348, 0.8138]], "relaxed_in": "optB88-vdW", "starting_structure": "a measured one from the Crystallography Open Database", "before_relaxation": {"space_group": "Pnma", "cell": {"a": 6.141, "b": 5.179, "c": 8.492}, "sites": [["Pb", "4c", 0.2456, 0.25, 0.083], ["C", "4c", 0.0872, 0.25, 0.7378], ["O", "4c", 0.0965, 0.25, 0.587], ["O", "8d", 0.0889, 0.0356, 0.814]]}}, "values": {"volume_Å3_per_atom": 13.63, "density_g_per_cm3": 6.51, "formation_energy_eV_per_atom": -1.53, "band_gap_eV": 3.36, "least_direct_gap_eV": 3.36, "magnetic_order": "none"}, "measured": ["Measured at an unlisted temperature: a = 6.141 Å, b = 5.179 Å and c = 8.492 Å (Chevrier et al., Zeitschrift für Kristallographie, 1992; COD 9008411). The relaxed volume is 0.9% larger. In the measured cell, the relaxed fractional coordinates put every atom within 0.03 Å of its measured place."], "notes_on_the_results": {"notes": ["Relaxed PbCO₃: space group Pnma, 20 atoms in the primitive cell, 13.63 Å³ per atom, 6.51 g/cm³", "Neighbours: Pb has 9 O at 2.60 to 2.78 Å. C has 3 O at 1.30 Å. O1 has 1 C at 1.30 Å and 3 Pb (1 at 2.60 and 2 at 2.78 Å). O2 has 1 C at 1.30 Å and 3 Pb (1 at 2.67, 1 at 2.69 and 1 at 2.72 Å). The shortest Pb–C distance is 3.10 Å.", "Formation energy: −1.530 eV per atom, from fcc Pb (space group Fm-3m), graphite (space group P6_3/mmc) and O₂ molecules.", "Magnetism: no moments survive from a start with parallel spins.", "Band gap (optB88-vdW): 3.36 eV, direct, at Γ. Spin–orbit coupling, which is left out, may narrow this gap. In our tests on 186 insulators with lead, pooled over methods from PBE and r²SCAN to hybrids and G₀W₀, it took 0.3 eV off the gap in the median, and up to 1.4."]}, "run_times": {"this_calculation": ["VASP, optB88-vdW single point (20 atoms, 24 k-points, spin-polarised, light settings): 54 s on 32 vCPUs (AMD EPYC).", "The learned potential PET-OMat, finite-difference Hessian to precondition DFT's relaxation, 2 runs (20 atoms): 10 to 12 s each on 4 vCPUs (AMD EPYC).", "VASP, optB88-vdW relaxation, 2 runs (20 atoms): 3.6 min (24 k-points, 5 steps) and 5.1 min (72 k-points, 3 steps) on 32 vCPUs (AMD EPYC).", "VASP, optB88-vdW single point with band energies (20 atoms, 36 k-points, bands at 84 k-points): 2.4 min on 32 vCPUs (Intel Xeon).", "Together these used 6.4 vCPU-hours."]}}